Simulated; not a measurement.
{"film": "amorphous In–Zn oxide (In:Zn = 1:3)", "defect": "two H in an oxygen vacancy", "method": "Plane-wave PAW DFT in VASP 6.6.1, with the potentials In_d, Ga_d_GW, Zn, O and H, at 450 eV, in a periodic amorphous cell of about 72 metal atoms, made self-consistent at the one k-point (¼, ¼, ¼). Each run begins with a rough one in PBEsol, which in a charged cell gives a BRMIX warning, as it starts from neutral atoms. Every run is a single point at a structure that r²SCAN relaxed in our DFT code, in a cell that a learned potential had quenched. A defect's structure is a minimum from a search about one site. It needn't be the lowest there, nor its charge the stable one. The cell has one defect for about 100 O, and a uniform background cancels any charge. Its O are matched to the perfect film's by the least movement, which also names any vacant site, and a distance from the defect is from the nearest of that site and its H. r²SCAN and LAK are meta-GGAs, and HSE06 is a screened hybrid. A shift is a core electron's binding energy, as XPS sees it, less its element's mean in the perfect cell. An initial-state shift has no hole, and is that of the depth of r²SCAN's 1s level, for the metals too. A shift with the hole comes from the cost in total energy of taking an electron from one atom's O 1s, In 3d, Ga 2p or Zn 2p shell and out of the cell, while the valence electrons relax, without spin, and the atoms and the other core electrons are held. That cost less the 1s level's depth is set against its mean over eight O, or two atoms of that metal, drawn at random from the perfect cell, and the difference is added to the initial-state shift. A defect's cell is aligned with the perfect one on the levels of the half of the atoms that lie furthest from the defect. The atoms described are any hydroxyl's O, the nearest metal to any H on metal and, where electrons are trapped, the nearby metal or pair of metals whose spheres gain most s electrons in r²SCAN. Beside an H, those must also match the metals that hold the electrons in our DFT code. If that leaves no O or no metal, the most changed one is added, which is that within 4 Å whose 1s level the defect moves most, up or down. In, Ga and Zn count as bonded to O within 2.65, 2.35 and 2.5 Å, and to H within 2.45, 2.2 and 2.25, and H to O within 1.3.", "film's_making": "The film is modelled by 7 cubic, periodic and stoichiometric cells of 153 atoms, with no surface and no hydrogen of their own. A learned potential cooled each from a melt, at 30 K/ps from 1,900 to 700 K, at no pressure. Most compositions were cooled more slowly, but those like this one then tend to crystallise. 3 more of this film's cells were dropped for beginning to crystallise. r²SCAN relaxed the cells to zero pressure, though a cube keeps a shear stress of about 1 GPa, and aged them: it put a vacancy (neutral, and +2) or a proton at each O, or a hydride beside each metal atom, relaxed, undid that and relaxed again, and kept any form that was over 0.04 eV lower with no O–O or metal–metal bond. A wider search can still find lower ones. A sputtered or ALD film isn't made so, and its structure may differ.", "known_errors": "An initial-state shift can have the wrong sign beside a defect: in our first 450 or so defects, r²SCAN's hole added 0.4 to 1.0 eV at a hydroxyl, and took 0.3 to 1.0 eV from a metal with trapped electrons, 0.2 ± 0.1 from a hydride's metal and 0.1 ± 0.2 from an O beside a vacancy. Beside a charged defect that was alone, with no free carriers, the shifts would be roughly 0.2 eV higher for each positive charge and lower for each negative one, which can be 100% of them, and that isn't added. The few drawn atoms leave the zero of the shifts with a hole unsure by about 0.04 eV, or 8% of a shift of 0.5 eV. In five defects' cells, a cutoff of 600 eV or four k-points moved r²SCAN's shifts by at most 0.01 eV, or 2% of their mean size. Between gases, such shifts were within about 5% of those of PySCF with all electrons, though each metal had only two or three gases. No larger cell was tried, and no second code has repeated a film.", "lab_check": "Against hydroxyls' measured O 1s shifts in eight crystalline hydroxides and oxyhydroxides, r²SCAN's were 14% (0.16 eV) off on average, mostly too small, which passes our bar of 25%. LAK's and HSE06's were 12% off. In amorphous InGaZnO₄, ZnGa₂O₄ and ZnAl₂O₄, seven separations of O 1s from a metal's line, less the same in that metal's own oxide, were 92% (0.23 eV) off in r²SCAN, which misses that bar, though the sources themselves scatter by 0.1 to 0.3 eV. The shifts of metal–metal bonds in GaSe and InSe had the right sign and were 33% too small, but are too few for a test. No shift at a vacancy or a hydride was checked.", "series": "XPS shifts: pairs of H in oxygen vacancies in amorphous In–Zn oxide (In:Zn = 1:3)", "cell": {"name": "cell 2, site 141", "atoms_with_no_defect": "In18 Zn54 O81", "side_Å": 12.27, "film's_density_g/cm³": 6.03}, "charge": "+2", "hydrogen_is": "one H on metal and a hydroxyl", "metals_about_the_vacant_site_in_the_perfect_film": "InZn3", "atoms_within_4_Å_of_the_defect_or_described_below,_by_their_numbers_in_this_cell,_xyz_in_Å": "the vacant site: 0.29 -0.37 0.28; H 152: 0.00 0.00 0.00; H 153: -0.80 3.02 -1.14; O 137: 0.03 3.00 -0.57; O 149: -1.72 3.05 -2.47; Zn 56: 0.34 1.50 0.69; Zn 32: -1.63 -0.41 0.21; In 6: 1.80 -0.33 -1.62; In 5: 1.44 2.90 -2.23; Zn 18: 1.08 -2.26 1.72; O 136: 2.88 -1.01 0.01; Zn 57: -1.21 1.29 -3.16; Zn 60: -0.27 4.21 1.26; O 143: -1.89 -0.51 2.20; Zn 64: -1.13 4.23 -3.85; Zn 50: -3.38 4.09 -2.29; O 120: 0.69 1.03 -2.86; Zn 61: 2.96 0.01 1.65; O 128: 2.16 1.77 1.47; O 90: 0.58 -1.96 -2.36; Zn 31: -3.31 2.52 0.78; O 106: -2.38 4.06 1.44; O 91: -3.13 0.79 -0.04; O 150: -2.65 -1.77 -0.73; O 147: -0.04 5.89 0.29; O 133: -0.44 2.43 2.19; O 142: 2.15 -1.28 2.91; O 93: 0.89 4.12 -3.87; Zn 37: -1.29 -5.88 -1.17; O 86: 1.48 -3.67 0.55; Zn 34: 0.84 -3.51 -1.26; O 77: 2.88 1.65 -1.29; O 102: -4.33 3.39 -0.71; O 95: -0.90 6.08 -3.04; O 89: 2.57 4.34 -1.13; Zn 30: -1.28 0.93 3.32; In 15: -1.61 -2.27 -2.46; O 101: -3.20 5.88 -1.27; O 76: -0.33 -3.23 2.61; Zn 23: -4.36 1.44 -1.43; Zn 68: 1.80 5.91 -0.27", "atoms": [{"line": "O 1s of atom 137", "is": "a hydroxyl's O", "neighbours_(and_how_many_O_each_metal_has)": "Zn at 1.98 Å (3 O), In at 2.18 Å (5 O), Zn at 2.21 Å (5 O); H at 1.012 Å", "from_the_defect_Å": 1.01, "in_the_perfect_film": "Zn at 1.95 Å (4 O), Zn at 1.99 Å (4 O), Zn at 2.05 Å (5 O), In at 2.09 Å (5 O)", "moved_from_there_Å": 0.34, "initial-state_shift_in_r²SCAN_eV": 0.66, "of_which_the_change_from_the_perfect_film_eV": 0.84, "shift_with_the_hole_eV": {"r²SCAN": 1.31, "LAK": 1.45, "HSE06": 1.34}}, {"line": "Zn 2p of atom 56", "is": "the nearest metal to an H on metal", "neighbours": "O at 1.93, 1.98 and 2.00 Å; H at 1.69 Å; nearest metal Zn at 2.79 Å", "from_the_defect_Å": 1.69, "in_the_perfect_film": "O at 1.95, 1.95, 2.00 and 2.02 Å; nearest metal Zn at 2.90 Å", "moved_from_there_Å": 0.26, "initial-state_shift_in_r²SCAN_eV": 1.18, "of_which_the_change_from_the_perfect_film_eV": 1.01, "shift_with_the_hole_eV": {"r²SCAN": 0.91, "LAK": 0.91, "HSE06": 0.93}}], "other_atoms_within_4_Å": {"columns": "the atom (and its neighbours), its distance from the defect in Å, its initial-state shift in r²SCAN, and the change in that from the perfect film, in eV", "rows": ["O 149 (Zn3, was Zn4) 1.62 -0.10 -0.03", "Zn 32 (3 O and 1 H, was 4 O) 1.70 1.10 1.01", "In 6 (5 O and 1 H, was 6 O) 2.42 0.23 0.34", "In 5 (5 O) 2.50 0.18 0.24", "Zn 18 (3 O, was 4 O) 2.51 0.62 0.77", "O 136 (InZn2) 2.68 -0.03 0.50", "Zn 57 (4 O, was 5 O) 2.70 -0.03 0.19", "Zn 60 (5 O) 2.73 0.12 0.33", "O 143 (InZn3) 2.91 0.14 -0.09", "Zn 64 (4 O) 2.99 0.01 0.02", "Zn 50 (4 O, was 5 O) 3.02 -0.20 0.01", "O 120 (In2Zn2) 3.03 0.11 0.18", "Zn 61 (4 O) 3.03 -0.18 0.17", "O 128 (InZn3) 3.08 0.39 0.25", "O 90 (In3Zn) 3.10 0.18 0.13", "Zn 31 (4 O) 3.19 0.26 0.37", "O 106 (InZn3) 3.19 0.55 0.44", "O 91 (InZn3, was Zn4) 3.23 0.23 0.28", "O 150 (InZn3) 3.27 0.08 0.07", "O 147 (Zn4) 3.29 0.38 0.11", "O 133 (InZn3, was InZn4) 3.30 -0.31 0.18", "O 142 (InZn3) 3.36 0.44 0.37", "O 93 (In2Zn2) 3.39 0.57 -0.02", "Zn 37 (4 O) 3.41 -0.08 -0.05", "O 86 (Zn4) 3.53 -0.10 0.26", "Zn 34 (4 O) 3.54 -0.21 0.01", "O 77 (In3Zn) 3.56 -0.13 0.23", "O 102 (Zn4, was InZn3) 3.57 -0.21 0.20", "O 95 (InZn3) 3.61 0.26 0.08", "O 89 (InZn3) 3.62 0.17 0.17", "Zn 30 (4 O) 3.66 -0.26 -0.02", "In 15 (5 O) 3.72 0.15 -0.07", "O 101 (In2Zn2) 3.73 0.26 0.20", "O 76 (Zn4) 3.75 0.09 -0.01", "Zn 23 (4 O, was 5 O) 3.90 0.23 0.30", "Zn 68 (4 O) 3.98 -0.06 0.01"]}, "initial-state_shifts_in_r²SCAN_of_the_cell's_79_O_other_than_a_hydroxyl's": {"mean_change_from_the_perfect_film_of_the_20_within_4_Å_eV": 0.17, "greatest_eV": {"here": 0.68, "at_the_same_sites_in_the_perfect_film": 0.58}, "number_over_+0.8_eV": {"here": 0, "at_the_same_sites_in_the_perfect_film": 0}}, "rough_addition_to_the_shifts_beside_the_defect_if_it_were_alone,_with_no_background_or_free_carriers,_as_a_point_charge_in_the_film's_calculated_static_permittivity_eV": 0.42, "mean_seconds_for_one_hole_on_16_vCPUs,_with_the_last_two_starting_from_r²SCAN's_orbitals": {"the start in PBEsol": 192, "r²SCAN": 327, "LAK": 493, "HSE06": 1464}, "run_times": ["r²SCAN ground state, with core levels and field gradients, in VASP, 2 runs (153 to 154 atoms): 330 to 593 s each on 16 vCPUs (AMD EPYC, Intel Xeon).", "single points with a core hole in r²SCAN, then LAK, then HSE06, in VASP, 2 runs (154 atoms): 2,166 to 2,787 s each on 16 vCPUs (AMD EPYC, Intel Xeon).", "LAK ground state, with core levels and field gradients, in VASP (154 atoms): 523 s on 16 vCPUs (Intel Xeon).", "HSE06 ground state, with core levels and field gradients, in VASP (154 atoms): 1,647 s on 16 vCPUs (Intel Xeon)."]}